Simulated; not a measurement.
{"formula": "In2S3", "space_group": "P6_1", "property": "electronic permittivity and Born charges", "method": {"name": "HSE06 perturbation theory, with the ions held, on the structure from r²SCAN+rVV10", "program": "dft", "known_error": "In our tests of HSE06 on 19 crystals without moments, the electronic permittivity was typically 2% from the measured one, and at worst 35% too low."}, "notes": ["The indices and the reflectance, at normal incidence, hold well below the gap and above the vibrations, and the polarisability is by Clausius and Mossotti's relation. A single permittivity is a mean over directions, and the single index and the reflectance follow from the mean electronic permittivity. The principal indices are listed lowest first, and the birefringence is their spread.", "Tensors have x along a and y in the plane of a and b, and a Born tensor is that of the atom at its site's listed position, with a row for each direction of the field. An element's sites are numbered in the structure's order.", "The structure's stability wasn't tested in HSE06.", "The remaining notes are on the crystal's structure and ground state.", "The gap in r²SCAN+rVV10 is typically 20 to 30% too narrow, by our tests."], "caution": "Some of these results are doubtful; see the notes after them.", "values": {"electronic_permittivity": 5.29, "refractive_index": 2.3, "principal_refractive_indices": [2.295, 2.295, 2.312], "birefringence": 0.018, "reflectance_below_the_gap": 0.155, "electronic_polarisability_Å3_per_formula_unit": 18.1, "electronic_permittivity_tensor": [[5.26, 0, 0], [0, 5.26, 0], [0, 0, 5.35]], "born_charges_e": [{"site": "In1", "mean": 3.09, "tensor": [[2.8, 0.49, -0.26], [-0.63, 2.74, -0.42], [-0.08, -0.33, 3.74]]}, {"site": "In2", "mean": 2.75, "tensor": [[2.8, -0.58, -0.51], [0.49, 2.7, 0.15], [-0.31, 0.59, 2.76]]}, {"site": "S1", "mean": -1.94, "tensor": [[-1.14, 0.17, 0.35], [-0.05, -2.55, 0.32], [0.42, 0.19, -2.14]]}, {"site": "S2", "mean": -2.01, "tensor": [[-2.1, -0.6, -0.34], [-0.54, -1.55, 0.12], [-0.38, 0.04, -2.37]]}, {"site": "S3", "mean": -1.9, "tensor": [[-2.16, 0.54, -0.24], [0.75, -1.55, -0.07], [-0.18, -0.08, -1.99]]}]}, "measured": ["Measured on In2S3 (I41/amd): electronic permittivity 6.5.", "Measured on In2S3 (β, I41/amd): electronic permittivity 6.5 (300 K, n-type).", "Measured on In2S3 (γ, P-3m1): refractive index 3.06 (300 K, As-doped).", "Measured on In2S3 (γ, P-3m1): refractive index 2.84 (300 K, Sb-doped)."], "structure": {"cell": {"a": 6.93, "c": 18.528}, "sites": [["In", "6a", -0.0058, 0.2975, 0], ["In", "6a", 0.0231, 0.3545, 0.3597], ["S", "6a", 0.0305, 0.3504, 0.4952], ["S", "6a", 0.0408, 0.3607, 0.1455], ["S", "6a", 0.0716, 0.7306, 0.3558]], "relaxed_in": "r²SCAN+rVV10", "starting_structure": "a guess, made by putting other elements into another crystal's structure, and relaxing or resizing it with learned potentials"}, "ground_state": {"method": "r²SCAN+rVV10", "program": "dft", "energy_above_hull_meV_per_atom": 42, "magnetic_order": "none"}, "notes_on_the_results": {"notes": ["Those differ slightly, which adds to the error of any difference between the runs, and can by itself fail a check.", "The field's k-mesh was a little too coarse. So HSE06's response is corrected by two thirds of the change that r²SCAN shows from that mesh to a converged one, since HSE06's electronic permittivity changed by about that share in our tests. Uncorrected, the mean electronic permittivity is 5.22.", "The remaining notes are on the crystal's structure and ground state.", "The crystal lies 42 meV per atom above another structure of this formula, a measured one (COD 4000813) in space group I4_1/amd."]}, "run_times": {"this_property": ["HSE06 single point (30 atoms, 9 k-points): 36 s on 16 vCPUs (Intel Xeon).", "HSE06 DFPT permittivity and Born charges with their ground state (30 atoms, 9 k-points): 18 min on 32 vCPUs (Intel Xeon).", "r²SCAN DFPT permittivity and Born charges with their ground state (30 atoms, 9 k-points): 2.9 min on 16 vCPUs (Intel Xeon).", "r²SCAN DFPT permittivity and Born charges with their ground state (30 atoms, 32 k-points, further k-points of its own for the field's response): 42 s on 16 vCPUs (AMD EPYC).", "Together these used 11 vCPU-hours."]}}